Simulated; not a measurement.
{"formula": "C13H10CdCl2N6", "space_group": "P-1", "property": "effective masses", "method": {"name": "r²SCAN+rVV10 without spin–orbit coupling or phonons, as the bare bands' conductivity masses, averaged over each edge's carriers at 300 K", "program": "The DFT code and BoltzTraP2 26.3.1"}, "notes": ["A carrier's mass is the harmonic mean over directions.", "The distance to the next band is the least at one k-point, among the states within 0.1 eV of the edge.", "Coordinates of k are in the reciprocal axes of the conventional cell.", "The remaining notes are on the crystal's structure and ground state.", "In a crystal of molecules, the gap in r²SCAN+rVV10 was typically 35 to 45% narrower than by G₀W₀ in our tests."], "caution": "Some of these results are doubtful; see the notes after them.", "structure": {"cell": {"a": 8.69, "b": 9.081, "c": 10.26, "alpha": 83.24, "beta": 63.96, "gamma": 81.99}, "sites": [["Cd", "2i", 0.2131, 0.3897, 0.2879], ["C", "2i", 0.0669, 0.4551, 0.8167], ["C", "2i", 0.0908, 0.8344, 0.6573], ["C", "2i", 0.0936, 0.2197, 0.9064], ["C", "2i", 0.1021, 0.7136, 0.1847], ["C", "2i", 0.1214, 0.6075, 0.7735], ["C", "2i", 0.2149, 0.8894, 0.6843], ["C", "2i", 0.2273, 0.7454, 0.2371], ["C", "2i", 0.2476, 0.6527, 0.8043], ["C", "2i", 0.2647, 0.8893, 0.2358], ["C", "2i", 0.2934, 0.797, 0.7599], ["C", "2i", 0.3785, 0.9116, 0.2914], ["C", "2i", 0.4084, 0.6489, 0.3425], ["C", "2i", 0.453, 0.7893, 0.3449], ["N", "2i", 0.0315, 0.8214, 0.1236], ["N", "2i", 0.0432, 0.6976, 0.7021], ["N", "2i", 0.0637, 0.573, 0.2087], ["N", "2i", 0.1509, 0.3567, 0.8726], ["N", "2i", 0.1695, 0.1198, 0.9702], ["N", "2i", 0.2977, 0.6272, 0.2911], ["H", "2i", 0.0272, 0.9022, 0.5972], ["H", "2i", 0.1263, 0.0178, 1.0093], ["H", "2i", 0.205, 0.982, 0.1927], ["H", "2i", 0.2474, 1.0021, 0.6453], ["H", "2i", 0.2588, 0.1553, 0.9957], ["H", "2i", 0.3061, 0.5764, 0.8631], ["H", "2i", 0.3891, 0.8344, 0.7858], ["H", "2i", 0.4057, 1.0238, 0.2935], ["H", "2i", 0.4619, 0.5499, 0.3846], ["H", "2i", 0.4574, 0.2, 0.6102], ["Cl", "2i", 0.2354, 0.2591, 0.5018], ["Cl", "2i", 0.4255, 0.2597, 0.0727]], "relaxed_in": "r²SCAN+rVV10", "starting_structure": "a measured one from the Crystallography Open Database"}, "values": {"electron_mass_mₑ": 2.6, "electron_masses_by_direction_mₑ": {"at 9° from [101]": 1.8, "at 5° from the normal to the ac plane": 2.4, "at 19° from [10−1]": 5.3}, "electron_density_of_states_mass_mₑ": 2.5, "effective_density_of_conduction_states_at_300_K_per_cm3": 9.9e+19, "conduction_bottom_at": "zone-boundary point k = (0.5, 0.5, 0)", "distance_to_the_next_conduction_band_eV": 0.16, "hole_mass_mₑ": 12, "hole_masses_by_direction_mₑ": {"at 11° from [101]": 5.6, "at 15° from [11−1]": 24, "at 11° from [1−1−1]": 37}, "hole_density_of_states_mass_mₑ": 12, "effective_density_of_valence_states_at_300_K_per_cm3": 1e+21, "valence_top_at": "near k = (−0.31, 0.23, 0.13)", "distance_to_the_next_valence_band_eV": 0.0}, "ground_state": {"method": "r²SCAN+rVV10", "program": "dft", "energy_above_hull_meV_per_atom": 182, "magnetic_order": "none"}, "notes_on_the_results": {"notes": ["HSE06 puts the valence top at Γ, so the holes' masses may differ from these."], "on_the_method": {"known_error": "We have no test on crystals of molecules or on bands as narrow as its holes', whose masses depend strongly on the functional, and whose real carriers often hop as small polarons."}}, "run_times": {"this_property": ["r²SCAN+rVV10 single point with band energies, 6 runs (64 atoms, 18 k-points): from 19 s (bands at 1 k-point) to 3.4 min (bands at 320 k-points) on 16 vCPUs (Intel Xeon), summing to 9.4 min.", "BoltzTraP2, band interpolation and Boltzmann transport (64 atoms, 15 bands, 430 irreducible k-points): 5 s on 4 vCPUs (AMD EPYC).", "Together these used 2.5 vCPU-hours."]}}